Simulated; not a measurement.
{"film": "amorphous InGaZnO₄", "defect": "one added H", "method": "Plane-wave PAW DFT in VASP 6.6.1, with the potentials In_d, Ga_d_GW, Zn, O and H, at 450 eV, in a periodic amorphous cell of about 72 metal atoms, made self-consistent at the one k-point (¼, ¼, ¼). Each run begins with a rough one in PBEsol, which in a charged cell gives a BRMIX warning, as it starts from neutral atoms. Every run is a single point at a structure that r²SCAN relaxed in our DFT code, in a cell that a learned potential had quenched. A defect's structure is a minimum from a search about one site. It needn't be the lowest there, nor its charge the stable one. The cell has one defect for about 100 O, and a uniform background cancels any charge. Its O are matched to the perfect film's by the least movement, which also names any vacant site, and a distance from the defect is from the nearest of that site and its H. r²SCAN and LAK are meta-GGAs, and HSE06 is a screened hybrid. A quadrupole coupling, as NMR sees it, is C_Q = eQV_zz/h, where V_zz is the largest principal value in size of the electric field gradient at the nucleus, with the atoms at rest and no spin. η is that tensor's asymmetry, from 0 to 1, and near 1 the sign of C_Q means little. Q is 2.85783 for ²H, −25.58 for ¹⁷O, 772 for ¹¹⁵In, 107 for ⁷¹Ga and 122 for ⁶⁷Zn, in mb (Pyykkö, Mol. Phys. 116, 1328, 2018), the last good to 8%. The cores are frozen, so their polarisation is left out. The atoms described are any H, any hydroxyl's O, the nearest metal to any H on metal and, where electrons are trapped, the nearby metal or pair of metals whose spheres gain most s electrons in r²SCAN. Beside an H, those must also match the metals that hold the electrons in our DFT code. If that leaves no O or no metal, the most changed one is added, which is that within 4 Å whose 1s level the defect moves most, up or down. In, Ga and Zn count as bonded to O within 2.65, 2.35 and 2.5 Å, and to H within 2.45, 2.2 and 2.25, and H to O within 1.3.", "film's_making": "The film is modelled by 8 cubic, periodic and stoichiometric cells of 168 atoms, with no surface and no hydrogen of their own. A learned potential cooled each from a melt, at 10 K/ps from 1,900 to 700 K, at no pressure. r²SCAN relaxed the cells to zero pressure, though a cube keeps a shear stress of about 1 GPa, and aged them: it put a vacancy (neutral, and +2) or a proton at each O, or a hydride beside each metal atom, relaxed, undid that and relaxed again, and kept any form that was over 0.04 eV lower with no O–O or metal–metal bond. A wider search can still find lower ones. A sputtered or ALD film isn't made so, and its structure may differ.", "known_errors": "Against PySCF's r²SCAN with all electrons in 11 small molecules, the gradients at In, Ga and Zn were on average 10 to 12% too small with the usual potentials, and 2 to 4% with semicore ones, which free the next s and p shells. With either they were about 4% too small at O, and 3% too large at H. In four cells of amorphous InGaZnO₄, semicore potentials raised In's by 10%, Ga's by 9% and Zn's by 4%. No value here is corrected for that. In five defects' cells with the usual potentials, a cutoff of 600 eV or four k-points moved an element's in r²SCAN by under 1% on average. No larger cell was tried, and no second code has repeated a film.", "lab_check": "Against seven measured couplings of Zn, Ga and O in crystalline oxides and hydroxides, r²SCAN's median miss was 20%, which misses our bar of 15%, LAK's 20% and HSE06's 18%. r²SCAN's were 20 to 26% too small at three Ga, 43% at the one Zn, and up to 17% too large at three O. With semicore potentials, which we tried afterwards, its median miss was 18%. We found none at In or H, or in a film.", "series": "Quadrupole couplings: added H atoms in amorphous InGaZnO₄", "cell": {"name": "cell 5, site 92", "atoms_with_no_defect": "In24 Ga24 Zn24 O96", "side_Å": 12.84, "film's_density_g/cm³": 5.84}, "charge": "−1", "hydrogen_is": "a hydroxyl", "atoms_within_4_Å_of_the_defect_or_described_below,_by_their_numbers_in_this_cell,_xyz_in_Å": "H 168: 0.00 0.00 0.00; O 155: -0.73 0.38 -0.52; O 140: 1.42 -1.48 0.20; O 146: 0.35 1.18 2.02; Ga 47: -0.21 0.24 -2.36; Zn 65: 0.13 -2.32 1.33; In 12: -2.66 -0.27 0.36; O 143: -1.47 -1.45 1.86; Ga 24: -0.68 2.58 1.19; O 114: 1.41 1.05 -2.37; Ga 39: 2.96 -0.40 0.34; O 118: -0.24 -1.63 -2.63; O 135: -2.31 1.38 1.64; O 86: 2.83 1.44 0.28; In 1: -1.14 0.21 3.14; In 6: 1.95 2.78 -1.04; O 92: -2.93 -1.77 -1.12; O 147: -1.61 1.25 -3.02; O 124: -1.70 3.38 -0.29; O 152: 0.80 3.69 0.61; Ga 32: -1.83 -2.56 -2.35; In 11: 2.20 1.31 2.98; O 79: 3.19 -0.46 2.27; In 21: 4.92 -1.15 -1.33", "about_this_form": ["A wider search in r²SCAN has since found a lower form at this site and charge.", "Its H is bonded as at charge +1, and metals nearby trap the two further electrons. Except in Ga-rich films with no In, such forms nearly always lie over their site's form at +1 in HSE06, even with the Fermi level at the conduction edge.", "The film doesn't go back once this defect is undone, so its changes include a lasting rearrangement."], "nuclei": [{"nucleus": "²H of atom 168", "is": "a hydroxyl's H", "neighbours_(and_how_many_O_each_metal_has)": "nearest O at 0.975 and 2.06 Å; its O has Ga at 1.92 Å (4 O), In at 2.22 Å (6 O)", "C_Q_MHz": {"r²SCAN": 0.268, "LAK": 0.267, "HSE06": 0.269}, "η": {"r²SCAN": 0.08, "LAK": 0.08, "HSE06": 0.08}}, {"nucleus": "¹⁷O of atom 155", "is": "a hydroxyl's O", "neighbours_(and_how_many_O_each_metal_has)": "Ga at 1.92 Å (4 O), In at 2.22 Å (6 O); H at 0.975 Å", "from_the_defect_Å": 0.97, "in_the_perfect_film": "Ga at 1.89 Å (4 O), Ga at 1.90 Å (4 O), In at 2.28 Å (6 O)", "moved_from_there_Å": 0.25, "in_the_perfect_film_in_r²SCAN": {"C_Q_MHz": 3.62, "η": 0.38}, "C_Q_MHz": {"r²SCAN": -5.71, "LAK": -5.97, "HSE06": -5.72}, "η": {"r²SCAN": 0.88, "LAK": 0.77, "HSE06": 0.92}}, {"nucleus": "⁷¹Ga of atom 39", "is": "a metal with a share of the trapped electrons", "neighbours": "O at 1.85, 1.88 and 1.94 Å; nearest metal In at 2.69 Å", "from_the_defect_Å": 3.0, "in_the_perfect_film": "O at 1.81, 1.82, 1.89 and 1.92 Å; nearest metal Ga at 3.10 Å", "moved_from_there_Å": 1.93, "s_electrons_gained_in_r²SCAN": 0.1, "in_the_perfect_film_in_r²SCAN": {"C_Q_MHz": 20.6, "η": 0.67}, "C_Q_MHz": {"r²SCAN": 19.1, "LAK": 20.2, "HSE06": 19.9}, "η": {"r²SCAN": 0.43, "LAK": 0.44, "HSE06": 0.44}}, {"nucleus": "¹¹⁵In of atom 21", "is": "a metal with a share of the trapped electrons", "neighbours": "O at 2.12, 2.18, 2.19 and 2.27 Å; nearest metal Ga at 2.69 Å", "from_the_defect_Å": 5.23, "in_the_perfect_film": "O at 2.05, 2.08, 2.12, 2.16 and 2.20 Å; nearest metal Zn at 2.96 Å", "moved_from_there_Å": 0.74, "s_electrons_gained_in_r²SCAN": 0.08, "in_the_perfect_film_in_r²SCAN": {"C_Q_MHz": -102, "η": 0.7}, "C_Q_MHz": {"r²SCAN": 223, "LAK": 224, "HSE06": 236}, "η": {"r²SCAN": 0.73, "LAK": 0.83, "HSE06": 0.77}}], "other_atoms_within_4_Å": {"columns": "the atom (and its neighbours), its distance from the defect in Å, C_Q in MHz in the perfect film in r²SCAN, the same here in r²SCAN, LAK and HSE06, and η here in r²SCAN", "rows": ["O 140 (InGaZn) 2.06 5.81 4.07 3.69 4.21 0.49", "O 146 (In2Ga, was In2Ga2) 2.37 2.50 4.32 -4.06 4.53 0.95", "Ga 47 (4 O) 2.38 -13.4 19.5 19.8 20.3 0.50", "Zn 65 (3 O, was 4 O) 2.68 42.7 51.3 52.2 51.9 0.28", "In 12 (6 O) 2.70 -148 -129 -129 -135 0.95", "O 143 (In2GaZn) 2.78 -2.03 -1.77 -1.70 -1.83 0.51", "Ga 24 (5 O) 2.92 -19.6 14.1 14.3 14.6 0.32", "O 114 (In2Ga) 2.95 -4.78 4.83 4.45 5.10 0.71", "O 118 (Ga2Zn) 3.10 5.76 5.95 5.54 6.14 0.47", "O 135 (In3Ga) 3.16 2.11 1.71 1.59 1.80 0.66", "O 86 (InGaZn) 3.19 5.69 4.37 4.19 4.55 0.95", "In 1 (5 O) 3.35 319 236 233 250 0.23", "In 6 (6 O) 3.56 270 264 262 277 0.73", "O 92 (In3Ga) 3.60 -2.23 2.81 2.64 2.91 0.59", "O 147 (In2Ga, was In3Ga) 3.64 -2.15 4.91 4.50 5.21 0.39", "O 124 (In2Ga2) 3.79 2.73 2.84 2.68 2.97 0.58", "O 152 (InGa2Zn, was InGaZn) 3.83 3.59 1.64 -1.59 1.75 0.92", "Ga 32 (4 O) 3.93 -15.1 16.0 16.0 16.7 0.57", "In 11 (5 O) 3.93 126 108 108 113 0.77", "O 79 (InGa2, was InGaZn) 3.94 5.82 5.48 5.06 5.70 0.51"]}, "run_times": ["r²SCAN ground state, with core levels and field gradients, in VASP, 2 runs (168 to 169 atoms): 502 to 556 s each on 16 vCPUs (AMD EPYC, Intel Xeon).", "LAK ground state, with core levels and field gradients, in VASP (169 atoms): 740 s on 16 vCPUs (Intel Xeon).", "HSE06 ground state, with core levels and field gradients, in VASP (169 atoms): 2,271 s on 16 vCPUs (AMD EPYC)."]}